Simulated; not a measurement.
{"material": "Na on InGaP₂(001)", "family": "semiconductors under one contact", "design": {"semiconductor": "InGaP2", "face": "(001)", "contact": "Na"}, "name": "Na on InGaP₂(001)", "semiconductor": "InGaP2", "semiconductor_face": "(001)", "contact": "Na", "contact_structure": "bcc", "contact_space_group": "Im-3m", "spin": "none, so any magnetic order is left out", "terminating_element": null, "segregated_element": null, "method": "Periodic cells of alternating semiconductor and contact, each with two interfaces and its own orientation of the contact, which takes the strain. The learned potential PET-MAD chose each cell's endings and arrangement. Our DFT code then relaxed all but the semiconductor's middle in r²SCAN (PAW, 480 eV). A barrier joins r²SCAN's Fermi level to the bulk's HSE06 band edges through the electrostatic potential in that middle, with spin–orbit coupling in the valence edge. It and the interface energy are means of the cell's two interfaces. The interface energy is against the bulk semiconductor and the strained contact, whose strain energy is the learned potential's, at the chemical potentials given, which are in the middle of any range that is left free, and against the pure element for any added atoms. That with no reservoir has each cell at the potentials that favour it least, of those that the two crystals allow with the difference between the two mixed elements held as given. A relaxation has settled once its forces are under 0.12 eV/Å and the next step promises under 0.03 eV, or once they are under 0.35 eV/Å and two steps have gained under 0.03 eV.", "check_against_measurements": {"summary": "The calculated electron barriers were compared with 84 published values, for cleanly laid metals and a few silicides on 16 semiconductors, and their difference between two semiconductors under one contact was 0.42 eV off (root mean square), or 0.38 eV without two partly finished cases. Diamond, SiC, GaN and ZnO were then set aside, as their barriers had been 0.6 to 1.2 eV off in separate checks of changing the contact, and on the other eleven it was 0.30 eV off, against 0.58 eV for predicting none, with barriers that were 0.16 eV too low on average, and nearly 0.4 eV on ZnS, ZnTe and CdTe. The difference between two contacts on one III–V crystal was worse than predicting none, and so was that between two nitrides or other such compounds on Si or Ge. On Ge, counting a later comparison, six of the seven contacts that were calculated under 0.35 eV measure 0.49 to 0.60. The ordered alloys, InAs, GaSb, AlSb, AlP, BP, BAs, BeTe, CdSe, the polar faces of CdS, compound contacts on any of these but Si and Ge, hole barriers, interface energies and the effect of changing the face are unchecked.", "properties": {"electron barrier": {"bar": "missed, with an error in a change of 0.42 eV, against a bar of 0.40 and 1.50 for predicting no change, once two partly finished cases are counted", "least_change_taken_as_resolved": "0.45 eV"}}, "failed": {"a barrier's change between two contacts on one III–V crystal": "an error in a change of 0.22 eV, against a bar of 0.40 and 0.17 for predicting no change", "a barrier's change between two nitrides or other such compounds on Si or Ge": "an error in a change of 0.36 eV, against a bar of 0.40 and 0.26 for predicting no change"}}, "notes": ["every interface is clean and at 0 K; the search lets the outer 3 to 4 Å of each crystal mix, which for a reactive metal can take up most or all of the contact, as that may be only 11 Å thick", "the search is short and can miss the lowest arrangement, and the barriers have no image lowering or band bending", "the k-mesh is shifted to leave out the zone's centre, so states at a band's very edge aren't sampled; a negative barrier means that the Fermi level lies in the band, and its size is rough", "VASP supplied the band edges' small steps from the k-mesh to the true extrema, and the spin–orbit shift", "the two mixed elements' chemical potentials differ as the energies of formation of InP and GaP do, or as nearly as the contact allows", "InGaP₂ is an ordered crystal, which stands for the alloy with equal parts"], "caution": "Some of these results are doubtful; see the notes after them.", "electron_barrier_eV": 0.64, "hole_barrier_eV": 1.09, "hse06_band_gap_eV": 1.73, "interface_energy_J_per_m2": -0.47, "interface_energy_with_no_reservoir_J_per_m2": -0.26, "values_are": "means over the cells", "cells_without_a_result": 0, "barrier_standard_error_eV": 0.1, "barrier_standard_error_is": "from these cells' scatter", "chemical_potentials_against_the_elements_eV": {"In": -0.35, "Ga": -0.64, "P": -0.35, "Na": 0.0}, "cells": [{"contact_face": "(100)", "contact_strains_percent": [-5.2, -5.2], "area_angstrom2": 80.1, "formula": "Ga19In19Na32P44", "electron_barrier_eV": 0.45, "hole_barrier_eV": 1.28, "interface_energy_J_per_m2": -0.52, "rough_electron_barriers_at_the_semiconductors_upper_and_lower_faces_from_the_field_in_its_middle_eV": [0.63, 0.28], "depth_of_the_deepest_atom_whose_bonding_differs_from_the_bulks_angstrom": 4.4, "k_mesh": [4, 4, 1], "largest_force_eV_per_angstrom": 0.101, "relaxation_settled": true, "thickest_mixed_layer_angstrom": 5.7, "contact_atoms": 32, "contact_atoms_over_3.6_angstrom_from_the_semiconductors": 5, "structure_from_the_learned_potential": {"lattice_angstrom": [[4.002, 8.004, 0.0], [-8.004, 4.002, 0.0], [1.03, 2.006, 35.079]], "species": ["P", "Na", "Na", "Na", "Na", "Na", "Na", "P", "P", "Na", "P", "Na", "Na", "In", "Na", "In", "In", "In", "Na", "P", "P", "P", "P", "P", "Ga", "Ga", "Ga", "Ga", "Ga", "P", "P", "P", "P", "P", "In", "In", "In", "In", "In", "P", "P", "P", "P", "P", "Ga", "Ga", "Ga", "Ga", "Ga", "P", "P", "P", "P", "P", "In", "In", "In", "In", "In", "P", "P", "P", "P", "P", "Ga", "Ga", "Ga", "Ga", "Ga", "P", "P", "P", "P", "P", "In", "In", "In", "In", "In", "P", "P", "P", "P", "P", "Na", "Ga", "Na", "Ga", "Ga", "Ga", "P", "P", "P", "Na", "Na", "Na", "Na", "P", "Na", "P", "Na", "Na", "Na", "Na", "Na", "Na", "Na", "Na", "Na", "Na", "Na", "Na", "Na", "Na"], "cartesian_positions_angstrom": [[-6.035, 7.319, -14.727], [-4.434, 4.88, -13.955], [0.666, 5.217, -13.024], [-4.231, 10.23, -13.158], [0.53, 1.371, -13.063], [-2.874, 2.629, -12.759], [-0.803, 8.057, -12.553], [-1.733, 10.854, -12.272], [-2.09, 5.4, -12.312], [-4.406, 7.31, -12.024], [2.097, 8.224, -11.751], [-0.472, 3.94, -10.485], [-4.065, 4.181, -10.439], [2.07, 5.967, -10.311], [-7.302, 4.172, -10.263], [-2.045, 9.418, -10.044], [-1.956, 6.605, -9.922], [-2.17, 1.424, -9.574], [-5.948, 7.527, -8.93], [-4.031, 10.009, -8.455], [0.1, 6.029, -8.467], [-0.05, 2.001, -8.36], [-3.924, 6.009, -8.401], [-0.197, 10.008, -8.307], [-3.992, 4.08, -7.033], [-3.914, 7.995, -7.025], [0.008, -0.033, -7.036], [-0.084, 4.047, -7.008], [0.018, 7.956, -7.017], [-6.0, 4.007, -5.732], [2.007, 4.001, -5.757], [2.012, 7.996, -5.722], [-2.027, 4.007, -5.699], [-1.969, 8.001, -5.706], [-2.001, 10.005, -4.164], [-6.003, 6.003, -4.164], [2.001, 6.003, -4.164], [-2.001, 2.001, -4.164], [-2.001, 6.003, -4.164], [0.0, 10.005, -2.616], [-4.002, 6.003, -2.616], [-4.002, 10.005, -2.616], [0.0, 2.001, -2.616], [0.0, 6.003, -2.616], [-4.002, 4.002, -1.308], [-4.002, 8.004, -1.308], [0.0, 0.0, -1.308], [0.0, 4.002, -1.308], [0.0, 8.004, -1.308], [-6.003, 4.002, 0.0], [2.001, 4.002, 0.0], [2.001, 8.004, 0.0], [-2.001, 4.002, 0.0], [-2.001, 8.004, 0.0], [-2.001, 10.005, 1.549], [-6.003, 6.003, 1.549], [2.001, 6.003, 1.549], [-2.001, 2.001, 1.549], [-2.001, 6.003, 1.549], [0.0, 10.005, 3.098], [-4.002, 6.003, 3.098], [-4.002, 10.005, 3.098], [0.0, 2.001, 3.098], [0.0, 6.003, 3.098], [-4.002, 4.002, 4.406], [-4.002, 8.004, 4.406], [0.0, 0.0, 4.406], [0.0, 4.002, 4.406], [0.0, 8.004, 4.406], [-5.999, 3.998, 5.73], [2.002, 4.021, 5.704], [2.007, 7.989, 5.727], [-2.003, 4.002, 5.746], [-2.008, 7.969, 5.719], [-5.883, 6.044, 7.214], [-1.971, 9.964, 7.22], [-2.101, 1.977, 7.253], [1.99, 5.992, 7.266], [-2.041, 6.005, 7.301], [0.054, 2.058, 8.829], [-0.067, 9.905, 8.882], [-4.0, 10.085, 8.89], [0.011, 5.918, 8.917], [-3.992, 6.066, 8.926], [-5.746, 4.015, 9.688], [3.246, 8.097, 9.827], [-2.34, 3.897, 9.927], [0.63, 3.994, 10.116], [-0.148, 7.942, 10.196], [-3.898, 8.029, 10.228], [1.89, 8.364, 11.676], [-2.007, 7.843, 11.7], [-5.797, 8.069, 11.752], [-4.582, 2.248, 11.948], [0.71, 1.733, 12.013], [-3.888, 5.682, 12.215], [-4.025, 10.281, 12.243], [-1.864, 2.488, 12.379], [0.176, 6.029, 12.742], [-6.011, 3.961, 13.678], [-0.84, 0.591, 14.42], [-2.205, 9.085, 14.393], [-5.81, 6.791, 14.536], [-3.369, 3.379, 14.637], [0.341, 8.446, 16.952], [-6.124, 3.932, 16.52], [-0.557, 3.44, 16.882], [-2.67, 6.453, 16.937], [2.863, 5.441, 17.169], [3.193, 8.121, 18.997], [-3.392, 3.592, 19.079], [-5.79, 6.773, 18.832], [0.147, 5.903, 19.654], [-2.299, 9.399, 19.444]]}, "structure_relaxed_in_r2scan": {"lattice_angstrom": [[4.002, 8.004, 0.0], [-8.004, 4.002, 0.0], [0.998, 1.81, 35.48]], "species": ["P", "Na", "Na", "Na", "Na", "Na", "Na", "P", "P", "Na", "P", "Na", "Na", "In", "Na", "In", "In", "In", "Na", "P", "P", "P", "P", "P", "Ga", "Ga", "Ga", "Ga", "Ga", "P", "P", "P", "P", "P", "In", "In", "In", "In", "In", "P", "P", "P", "P", "P", "Ga", "Ga", "Ga", "Ga", "Ga", "P", "P", "P", "P", "P", "In", "In", "In", "In", "In", "P", "P", "P", "P", "P", "Ga", "Ga", "Ga", "Ga", "Ga", "P", "P", "P", "P", "P", "In", "In", "In", "In", "In", "P", "P", "P", "P", "P", "Na", "Ga", "Na", "Ga", "Ga", "Ga", "P", "P", "P", "Na", "Na", "Na", "Na", "P", "Na", "P", "Na", "Na", "Na", "Na", "Na", "Na", "Na", "Na", "Na", "Na", "Na", "Na", "Na", "Na"], "cartesian_positions_angstrom": [[-5.955, 7.477, -14.629], [-4.361, 4.998, -14.015], [0.613, 5.292, -13.064], [-4.222, 10.13, -13.43], [0.464, 1.315, -13.35], [-2.885, 2.576, -12.912], [-0.903, 8.038, -12.703], [-1.767, 10.799, -12.301], [-2.106, 5.36, -12.226], [-4.409, 7.322, -12.045], [2.06, 8.181, -11.77], [-0.471, 3.887, -10.512], [-4.084, 4.155, -10.48], [2.079, 5.976, -10.313], [-7.336, 4.186, -10.387], [-2.045, 9.419, -10.07], [-1.952, 6.59, -9.913], [-2.193, 1.333, -9.58], [-5.953, 7.52, -8.917], [-4.022, 10.01, -8.449], [0.102, 6.021, -8.446], [-0.059, 1.978, -8.392], [-3.928, 5.995, -8.388], [-0.193, 10.004, -8.312], [-3.988, 4.066, -7.034], [-3.92, 7.984, -7.023], [0.023, -0.037, -7.047], [-0.097, 4.02, -7.023], [0.018, 7.95, -7.013], [-5.991, 4.006, -5.727], [1.993, 3.998, -5.76], [2.023, 8.0, -5.724], [-2.029, 4.004, -5.698], [-1.973, 8.004, -5.7], [-2.001, 10.005, -4.164], [-6.003, 6.003, -4.164], [2.001, 6.003, -4.164], [-2.001, 2.001, -4.164], [-2.001, 6.003, -4.164], [0.0, 10.005, -2.616], [-4.002, 6.003, -2.616], [-4.002, 10.005, -2.616], [0.0, 2.001, -2.616], [0.0, 6.003, -2.616], [-4.002, 4.002, -1.308], [-4.002, 8.004, -1.308], [0.0, 0.0, -1.308], [0.0, 4.002, -1.308], [0.0, 8.004, -1.308], [-6.003, 4.002, 0.0], [2.001, 4.002, 0.0], [2.001, 8.004, 0.0], [-2.001, 4.002, 0.0], [-2.001, 8.004, 0.0], [-2.001, 10.005, 1.549], [-6.003, 6.003, 1.549], [2.001, 6.003, 1.549], [-2.001, 2.001, 1.549], [-2.001, 6.003, 1.549], [0.0, 10.005, 3.098], [-4.002, 6.003, 3.098], [-4.002, 10.005, 3.098], [0.0, 2.001, 3.098], [0.0, 6.003, 3.098], [-4.002, 4.002, 4.406], [-4.002, 8.004, 4.406], [0.0, 0.0, 4.406], [0.0, 4.002, 4.406], [0.0, 8.004, 4.406], [-6.002, 4.01, 5.729], [2.01, 4.056, 5.69], [2.003, 8.0, 5.69], [-2.002, 3.956, 5.748], [-2.0, 7.962, 5.707], [-5.87, 6.085, 7.221], [-1.975, 9.954, 7.238], [-2.074, 1.918, 7.347], [2.06, 6.036, 7.294], [-2.021, 5.976, 7.295], [0.117, 2.214, 8.845], [-0.092, 10.042, 8.916], [-3.939, 10.04, 8.91], [0.031, 6.064, 8.898], [-3.964, 6.002, 8.927], [-5.907, 4.071, 9.613], [2.898, 8.171, 9.487], [-2.177, 3.914, 9.992], [0.942, 4.155, 9.899], [-0.143, 8.059, 10.203], [-3.82, 7.998, 10.188], [1.868, 8.416, 11.662], [-1.994, 7.836, 11.697], [-5.718, 8.112, 11.738], [-4.658, 2.317, 11.933], [0.589, 1.806, 11.821], [-3.956, 5.681, 12.144], [-4.048, 10.411, 12.006], [-1.976, 2.483, 12.486], [0.239, 6.067, 12.558], [-6.104, 4.03, 13.659], [-0.91, 0.602, 14.354], [-2.37, 9.136, 14.324], [-5.986, 6.824, 14.411], [-3.475, 3.437, 14.656], [0.295, 8.571, 17.08], [-6.249, 4.014, 16.503], [-0.702, 3.126, 17.238], [-2.618, 6.372, 16.957], [2.574, 5.612, 16.561], [3.071, 7.882, 19.188], [-3.655, 3.649, 19.355], [-5.556, 7.116, 18.877], [0.265, 5.757, 19.748], [-2.606, 9.302, 19.241]]}}, {"contact_face": "(110)", "contact_strains_percent": [-4.3, -5.2], "area_angstrom2": 80.1, "formula": "Ga18In20Na33P46", "electron_barrier_eV": 0.86, "hole_barrier_eV": 0.87, "interface_energy_J_per_m2": -0.52, "rough_electron_barriers_at_the_semiconductors_upper_and_lower_faces_from_the_field_in_its_middle_eV": [1.06, 0.67], "k_mesh": [6, 2, 1], "largest_force_eV_per_angstrom": 0.041, "relaxation_settled": true, "thickest_mixed_layer_angstrom": 3.1, "contact_atoms": 33, "contact_atoms_over_3.6_angstrom_from_the_semiconductors": 8, "structure_from_the_learned_potential": {"lattice_angstrom": [[4.002, 4.002, 0.0], [-12.006, 8.004, 0.0], [-5.232, 2.9, 36.23]], "species": ["P", "Na", "Na", "Na", "Na", "Na", "P", "P", "P", "P", "P", "In", "In", "In", "In", "In", "P", "P", "P", "P", "P", "Ga", "Ga", "Ga", "Ga", "Ga", "P", "P", "P", "P", "P", "In", "In", "In", "In", "In", "P", "P", "P", "P", "P", "Ga", "Ga", "Ga", "Ga", "Ga", "P", "P", "P", "P", "P", "In", "In", "In", "In", "In", "P", "P", "P", "P", "P", "Ga", "Ga", "Ga", "Ga", "Ga", "P", "P", "P", "P", "P", "In", "In", "In", "In", "In", "P", "P", "P", "P", "P", "Na", "Ga", "Na", "Ga", "Na", "Ga", "P", "Na", "Na", "Na", "Na", "P", "P", "P", "P", "Na", "Na", "Na", "Na", "Na", "Na", "Na", "Na", "Na", "Na", "Na", "Na", "Na", "Na", "Na", "Na", "Na", "Na", "Na", "Na", "Na"], "cartesian_positions_angstrom": [[-5.65, 7.981, -13.43], [-4.534, 5.321, -12.603], [-7.914, 6.37, -12.684], [-7.749, 10.095, -12.292], [-0.132, 5.83, -12.232], [-0.004, 2.028, -12.137], [2.014, 4.001, -11.679], [-2.279, 3.965, -11.6], [-9.79, 8.089, -11.604], [-2.786, 7.953, -11.39], [-5.056, 7.979, -11.31], [-2.058, 1.942, -9.943], [2.075, 2.076, -9.951], [-2.17, 5.85, -9.87], [-5.827, 10.225, -9.874], [-5.997, 5.903, -9.778], [-7.926, 10.035, -8.402], [-0.068, 5.982, -8.395], [0.007, 2.011, -8.426], [-7.965, 6.063, -8.232], [-4.034, 5.953, -8.218], [-7.986, 8.092, -6.996], [-4.01, 3.925, -6.991], [-4.008, 8.012, -6.98], [0.018, 0.033, -7.071], [-0.006, 3.982, -7.067], [-10.003, 8.022, -5.724], [-2.006, 7.99, -5.7], [-6.001, 8.016, -5.695], [2.009, 4.002, -5.75], [-1.991, 3.985, -5.722], [-6.003, 10.005, -4.164], [-2.001, 6.003, -4.164], [-6.003, 6.003, -4.164], [2.001, 2.001, -4.164], [-2.001, 2.001, -4.164], [-8.004, 6.003, -2.616], [0.0, 6.003, -2.616], [-4.002, 6.003, -2.616], [-8.004, 10.005, -2.616], [0.0, 2.001, -2.616], [-8.004, 8.004, -1.308], [-4.002, 4.002, -1.308], [-4.002, 8.004, -1.308], [0.0, 0.0, -1.308], [0.0, 4.002, -1.308], [-10.005, 8.004, 0.0], [-2.001, 8.004, 0.0], [-6.003, 8.004, 0.0], [2.001, 4.002, 0.0], [-2.001, 4.002, 0.0], [-6.003, 10.005, 1.549], [-2.001, 6.003, 1.549], [-6.003, 6.003, 1.549], [2.001, 2.001, 1.549], [-2.001, 2.001, 1.549], [-8.004, 6.003, 3.098], [0.0, 6.003, 3.098], [-4.002, 6.003, 3.098], [-8.004, 10.005, 3.098], [0.0, 2.001, 3.098], [-8.004, 8.004, 4.406], [-4.002, 4.002, 4.406], [-4.002, 8.004, 4.406], [0.0, 0.0, 4.406], [0.0, 4.002, 4.406], [-10.01, 8.004, 5.747], [-2.011, 7.992, 5.678], [-6.012, 8.068, 5.679], [2.005, 3.99, 5.779], [-1.978, 3.944, 5.675], [-6.109, 6.048, 7.143], [-1.856, 5.958, 7.17], [-6.104, 9.994, 7.324], [1.913, 1.974, 7.37], [-1.948, 2.029, 7.349], [-4.021, 5.873, 8.525], [-8.01, 5.99, 8.852], [-0.044, 2.036, 9.017], [-0.021, 6.135, 8.979], [-7.959, 9.85, 9.078], [-10.322, 8.049, 9.869], [-3.554, 7.782, 9.714], [1.891, 4.027, 9.965], [-5.059, 4.137, 9.84], [-1.885, 4.202, 9.903], [-7.47, 7.885, 10.373], [-5.108, 7.323, 11.539], [-0.23, 2.238, 11.976], [0.171, 6.105, 11.929], [-7.977, 10.638, 11.944], [-7.61, 5.573, 11.87], [-4.662, 5.127, 12.084], [-8.848, 7.934, 12.371], [-2.578, 4.699, 12.71], [1.799, 4.098, 12.997], [-6.499, 7.329, 14.052], [-5.85, 10.474, 14.508], [-9.629, 9.8, 14.39], [-1.09, 1.377, 15.091], [-0.422, 4.663, 14.674], [-3.969, 4.629, 15.228], [-2.701, 7.324, 13.376], [-7.615, 8.234, 17.641], [-11.085, 7.692, 17.591], [1.486, 3.218, 17.685], [-2.104, 2.844, 18.216], [-1.522, 6.22, 18.113], [-5.088, 5.659, 18.936], [-3.864, 8.545, 16.737], [-8.44, 10.216, 21.437], [0.283, 1.317, 20.523], [0.371, 4.604, 20.714], [-3.164, 3.678, 21.761], [-2.978, 7.18, 21.644], [-6.798, 6.889, 21.844], [-5.223, 9.747, 19.869]]}, "structure_relaxed_in_r2scan": {"lattice_angstrom": [[4.002, 4.002, 0.0], [-12.006, 8.004, 0.0], [-5.201, 2.959, 36.243]], "species": ["P", "Na", "Na", "Na", "Na", "Na", "P", "P", "P", "P", "P", "In", "In", "In", "In", "In", "P", "P", "P", "P", "P", "Ga", "Ga", "Ga", "Ga", "Ga", "P", "P", "P", "P", "P", "In", "In", "In", "In", "In", "P", "P", "P", "P", "P", "Ga", "Ga", "Ga", "Ga", "Ga", "P", "P", "P", "P", "P", "In", "In", "In", "In", "In", "P", "P", "P", "P", "P", "Ga", "Ga", "Ga", "Ga", "Ga", "P", "P", "P", "P", "P", "In", "In", "In", "In", "In", "P", "P", "P", "P", "P", "Na", "Ga", "Na", "Ga", "Na", "Ga", "P", "Na", "Na", "Na", "Na", "P", "P", "P", "P", "Na", "Na", "Na", "Na", "Na", "Na", "Na", "Na", "Na", "Na", "Na", "Na", "Na", "Na", "Na", "Na", "Na", "Na", "Na", "Na", "Na"], "cartesian_positions_angstrom": [[-5.634, 7.981, -13.418], [-4.571, 5.307, -12.635], [-7.91, 6.372, -12.704], [-7.742, 10.09, -12.326], [-0.132, 5.805, -12.273], [0.003, 2.024, -12.183], [2.027, 3.997, -11.665], [-2.299, 3.978, -11.611], [-9.779, 8.081, -11.603], [-2.803, 7.967, -11.348], [-5.061, 7.968, -11.294], [-2.056, 1.947, -9.963], [2.075, 2.062, -9.958], [-2.17, 5.854, -9.874], [-5.828, 10.214, -9.88], [-6.0, 5.904, -9.777], [-7.926, 10.03, -8.397], [-0.063, 5.98, -8.399], [0.005, 2.011, -8.43], [-7.965, 6.068, -8.225], [-4.035, 5.942, -8.213], [-7.986, 8.091, -6.995], [-4.011, 3.918, -6.99], [-4.005, 8.006, -6.984], [0.013, 0.03, -7.077], [-0.006, 3.98, -7.073], [-10.007, 8.023, -5.727], [-2.006, 7.991, -5.698], [-5.998, 8.018, -5.695], [2.005, 4.003, -5.752], [-1.992, 3.986, -5.723], [-6.003, 10.005, -4.164], [-2.001, 6.003, -4.164], [-6.003, 6.003, -4.164], [2.001, 2.001, -4.164], [-2.001, 2.001, -4.164], [-8.004, 6.003, -2.616], [0.0, 6.003, -2.616], [-4.002, 6.003, -2.616], [-8.004, 10.005, -2.616], [0.0, 2.001, -2.616], [-8.004, 8.004, -1.308], [-4.002, 4.002, -1.308], [-4.002, 8.004, -1.308], [0.0, 0.0, -1.308], [0.0, 4.002, -1.308], [-10.005, 8.004, 0.0], [-2.001, 8.004, 0.0], [-6.003, 8.004, 0.0], [2.001, 4.002, 0.0], [-2.001, 4.002, 0.0], [-6.003, 10.005, 1.549], [-2.001, 6.003, 1.549], [-6.003, 6.003, 1.549], [2.001, 2.001, 1.549], [-2.001, 2.001, 1.549], [-8.004, 6.003, 3.098], [0.0, 6.003, 3.098], [-4.002, 6.003, 3.098], [-8.004, 10.005, 3.098], [0.0, 2.001, 3.098], [-8.004, 8.004, 4.406], [-4.002, 4.002, 4.406], [-4.002, 8.004, 4.406], [0.0, 0.0, 4.406], [0.0, 4.002, 4.406], [-10.013, 8.001, 5.75], [-2.012, 8.0, 5.681], [-6.013, 8.067, 5.678], [2.005, 3.998, 5.779], [-1.978, 3.954, 5.677], [-6.11, 6.056, 7.152], [-1.838, 5.965, 7.176], [-6.108, 9.994, 7.327], [1.916, 1.973, 7.37], [-1.944, 2.036, 7.351], [-4.013, 5.87, 8.511], [-8.015, 5.989, 8.853], [-0.039, 2.039, 9.011], [-0.009, 6.133, 8.978], [-7.951, 9.844, 9.089], [-10.309, 8.047, 9.861], [-3.549, 7.785, 9.692], [1.895, 4.029, 9.961], [-5.053, 4.145, 9.816], [-1.892, 4.204, 9.894], [-7.451, 7.863, 10.37], [-5.116, 7.288, 11.518], [-0.215, 2.234, 11.979], [0.154, 6.107, 11.914], [-7.975, 10.627, 11.936], [-7.656, 5.555, 11.87], [-4.683, 5.114, 12.062], [-8.852, 7.921, 12.373], [-2.602, 4.7, 12.71], [1.809, 4.12, 12.962], [-6.494, 7.37, 14.038], [-5.836, 10.54, 14.585], [-9.631, 9.828, 14.385], [-1.124, 1.374, 15.107], [-0.412, 4.665, 14.68], [-3.926, 4.605, 15.258], [-2.7, 7.323, 13.382], [-7.668, 8.227, 17.661], [-11.124, 7.701, 17.623], [1.474, 3.199, 17.636], [-2.084, 2.834, 18.234], [-1.522, 6.2, 18.109], [-5.072, 5.627, 18.955], [-3.854, 8.512, 16.781], [-8.435, 10.263, 21.386], [0.358, 1.325, 20.514], [0.408, 4.59, 20.675], [-3.138, 3.658, 21.742], [-2.975, 7.171, 21.617], [-6.868, 6.897, 21.79], [-5.244, 9.657, 19.816]]}}, {"contact_face": "(310)", "contact_strains_percent": [-0.1, -5.2], "area_angstrom2": 80.1, "formula": "Ga19In20Na31P46", "electron_barrier_eV": 0.49, "hole_barrier_eV": 1.24, "interface_energy_J_per_m2": -0.45, "rough_electron_barriers_at_the_semiconductors_upper_and_lower_faces_from_the_field_in_its_middle_eV": [0.43, 0.55], "k_mesh": [4, 4, 1], "largest_force_eV_per_angstrom": 0.082, "relaxation_settled": true, "thickest_mixed_layer_angstrom": 2.9, "contact_atoms": 31, "contact_atoms_over_3.6_angstrom_from_the_semiconductors": 8, "structure_from_the_learned_potential": {"lattice_angstrom": [[4.002, 8.004, 0.0], [-8.004, 4.002, 0.0], [-1.328, -0.577, 35.656]], "species": ["Na", "Na", "Na", "P", "Na", "Na", "Na", "Na", "Na", "Na", "P", "P", "P", "P", "P", "In", "In", "In", "In", "In", "P", "P", "P", "P", "P", "Ga", "Ga", "Ga", "Ga", "Ga", "P", "P", "P", "P", "P", "In", "In", "In", "In", "In", "P", "P", "P", "P", "P", "Ga", "Ga", "Ga", "Ga", "Ga", "P", "P", "P", "P", "P", "In", "In", "In", "In", "In", "P", "P", "P", "P", "P", "Ga", "Ga", "Ga", "Ga", "Ga", "P", "P", "P", "P", "P", "In", "In", "In", "In", "In", "P", "P", "P", "P", "P", "Na", "Ga", "Na", "Ga", "Ga", "Ga", "Na", "P", "P", "P", "Na", "Na", "Na", "P", "P", "Na", "Na", "Na", "Na", "Na", "Na", "Na", "Na", "Na", "Na", "Na", "Na", "Na", "Na", "Na", "Na"], "cartesian_positions_angstrom": [[2.137, 5.485, -14.735], [-2.045, 4.212, -14.676], [-6.384, 3.7, -14.567], [1.615, 8.098, -13.444], [-3.116, 8.331, -13.276], [-4.017, 2.356, -12.637], [0.029, 2.146, -12.53], [0.096, 5.63, -12.478], [-4.078, 5.661, -12.311], [-4.472, 10.756, -11.966], [-5.654, 8.043, -11.703], [-6.15, 4.013, -11.611], [-1.95, 4.011, -11.624], [1.043, 8.021, -11.288], [-1.205, 7.998, -11.287], [-6.005, 6.037, -9.971], [-2.109, 2.158, -9.878], [-1.939, 10.109, -9.886], [-1.923, 5.903, -9.861], [1.889, 5.723, -9.788], [-0.021, 2.009, -8.413], [-4.0, 6.015, -8.394], [-4.005, 10.013, -8.397], [-4.02, 2.07, -8.255], [-0.024, 5.943, -8.218], [-4.007, 4.061, -6.989], [-3.988, 8.009, -7.059], [-0.0, 0.011, -7.07], [-0.003, 3.939, -6.971], [0.013, 8.029, -6.998], [-6.025, 4.013, -5.724], [2.026, 3.99, -5.722], [2.024, 8.006, -5.726], [-2.006, 4.0, -5.696], [-2.003, 8.004, -5.726], [-2.001, 10.005, -4.164], [-6.003, 6.003, -4.164], [2.001, 6.003, -4.164], [-2.001, 2.001, -4.164], [-2.001, 6.003, -4.164], [0.0, 10.005, -2.616], [-4.002, 6.003, -2.616], [-4.002, 10.005, -2.616], [0.0, 2.001, -2.616], [0.0, 6.003, -2.616], [-4.002, 4.002, -1.308], [-4.002, 8.004, -1.308], [0.0, 0.0, -1.308], [0.0, 4.002, -1.308], [0.0, 8.004, -1.308], [-6.003, 4.002, 0.0], [2.001, 4.002, 0.0], [2.001, 8.004, 0.0], [-2.001, 4.002, 0.0], [-2.001, 8.004, 0.0], [-2.001, 10.005, 1.549], [-6.003, 6.003, 1.549], [2.001, 6.003, 1.549], [-2.001, 2.001, 1.549], [-2.001, 6.003, 1.549], [0.0, 10.005, 3.098], [-4.002, 6.003, 3.098], [-4.002, 10.005, 3.098], [0.0, 2.001, 3.098], [0.0, 6.003, 3.098], [-4.002, 4.002, 4.406], [-4.002, 8.004, 4.406], [0.0, 0.0, 4.406], [0.0, 4.002, 4.406], [0.0, 8.004, 4.406], [-6.009, 3.989, 5.699], [1.989, 3.988, 5.725], [2.004, 8.053, 5.709], [-1.985, 4.004, 5.721], [-1.997, 7.949, 5.736], [1.999, 6.052, 7.203], [-2.026, 9.99, 7.214], [-6.01, 5.956, 7.258], [-1.895, 2.039, 7.292], [-2.045, 5.946, 7.323], [-4.014, 10.017, 8.765], [0.041, 9.95, 8.79], [-4.072, 5.909, 8.874], [0.001, 5.944, 8.956], [0.026, 2.11, 9.009], [-5.774, 7.965, 9.582], [0.713, 7.997, 9.842], [-2.346, 7.995, 9.906], [-7.925, 3.962, 10.055], [-4.068, 3.926, 10.127], [-0.334, 4.006, 10.701], [-4.545, 9.524, 11.62], [-6.016, 3.566, 11.543], [2.166, 7.928, 11.569], [-2.358, 4.459, 11.69], [-4.555, 6.167, 12.137], [-3.314, 2.011, 12.379], [-0.456, 6.657, 12.258], [1.265, 4.031, 12.512], [-1.973, 9.455, 12.416], [0.121, 1.516, 12.661], [2.22, 6.399, 14.112], [-1.21, 4.261, 14.23], [-5.565, 3.503, 14.383], [-6.282, 7.157, 15.325], [-2.645, 8.409, 14.991], [-2.908, 1.511, 15.948], [-3.559, 5.326, 17.023], [0.007, 6.44, 17.099], [-7.967, 4.1, 16.997], [-0.942, 3.315, 18.276], [-4.751, 8.867, 18.25], [-1.344, 10.219, 18.267], [-5.963, 5.806, 19.477], [-1.902, 7.189, 20.282], [1.45, 8.358, 19.753]]}, "structure_relaxed_in_r2scan": {"lattice_angstrom": [[4.002, 8.004, 0.0], [-8.004, 4.002, 0.0], [-1.331, -0.587, 35.714]], "species": ["Na", "Na", "Na", "P", "Na", "Na", "Na", "Na", "Na", "Na", "P", "P", "P", "P", "P", "In", "In", "In", "In", "In", "P", "P", "P", "P", "P", "Ga", "Ga", "Ga", "Ga", "Ga", "P", "P", "P", "P", "P", "In", "In", "In", "In", "In", "P", "P", "P", "P", "P", "Ga", "Ga", "Ga", "Ga", "Ga", "P", "P", "P", "P", "P", "In", "In", "In", "In", "In", "P", "P", "P", "P", "P", "Ga", "Ga", "Ga", "Ga", "Ga", "P", "P", "P", "P", "P", "In", "In", "In", "In", "In", "P", "P", "P", "P", "P", "Na", "Ga", "Na", "Ga", "Ga", "Ga", "Na", "P", "P", "P", "Na", "Na", "Na", "P", "P", "Na", "Na", "Na", "Na", "Na", "Na", "Na", "Na", "Na", "Na", "Na", "Na", "Na", "Na", "Na", "Na"], "cartesian_positions_angstrom": [[2.15, 5.474, -14.806], [-2.045, 4.213, -14.738], [-6.36, 3.703, -14.624], [1.581, 8.072, -13.429], [-3.056, 8.304, -13.367], [-4.03, 2.352, -12.687], [0.032, 2.157, -12.581], [0.092, 5.613, -12.522], [-4.103, 5.639, -12.399], [-4.464, 10.735, -12.032], [-5.627, 8.047, -11.675], [-6.169, 4.017, -11.571], [-1.958, 4.006, -11.609], [1.042, 8.012, -11.279], [-1.213, 7.995, -11.252], [-6.004, 6.052, -9.981], [-2.112, 2.151, -9.886], [-1.935, 10.111, -9.883], [-1.931, 5.895, -9.864], [1.883, 5.738, -9.806], [-0.019, 2.006, -8.398], [-4.005, 6.016, -8.376], [-4.009, 10.014, -8.389], [-4.02, 2.068, -8.236], [-0.028, 5.938, -8.208], [-4.01, 4.065, -6.989], [-3.995, 8.013, -7.066], [0.002, 0.006, -7.076], [-0.007, 3.932, -6.974], [0.008, 8.02, -6.999], [-6.026, 4.015, -5.713], [2.021, 3.99, -5.713], [2.022, 8.007, -5.721], [-2.009, 4.001, -5.686], [-2.01, 8.005, -5.72], [-2.001, 10.005, -4.164], [-6.003, 6.003, -4.164], [2.001, 6.003, -4.164], [-2.001, 2.001, -4.164], [-2.001, 6.003, -4.164], [0.0, 10.005, -2.616], [-4.002, 6.003, -2.616], [-4.002, 10.005, -2.616], [0.0, 2.001, -2.616], [0.0, 6.003, -2.616], [-4.002, 4.002, -1.308], [-4.002, 8.004, -1.308], [0.0, 0.0, -1.308], [0.0, 4.002, -1.308], [0.0, 8.004, -1.308], [-6.003, 4.002, 0.0], [2.001, 4.002, 0.0], [2.001, 8.004, 0.0], [-2.001, 4.002, 0.0], [-2.001, 8.004, 0.0], [-2.001, 10.005, 1.549], [-6.003, 6.003, 1.549], [2.001, 6.003, 1.549], [-2.001, 2.001, 1.549], [-2.001, 6.003, 1.549], [0.0, 10.005, 3.098], [-4.002, 6.003, 3.098], [-4.002, 10.005, 3.098], [0.0, 2.001, 3.098], [0.0, 6.003, 3.098], [-4.002, 4.002, 4.406], [-4.002, 8.004, 4.406], [0.0, 0.0, 4.406], [0.0, 4.002, 4.406], [0.0, 8.004, 4.406], [-6.01, 3.992, 5.692], [1.988, 4.001, 5.72], [2.001, 8.059, 5.703], [-1.989, 4.004, 5.711], [-2.0, 7.955, 5.728], [1.999, 6.06, 7.218], [-2.032, 9.992, 7.222], [-6.004, 5.964, 7.255], [-1.898, 2.041, 7.299], [-2.035, 5.947, 7.326], [-4.016, 10.02, 8.769], [0.03, 9.962, 8.777], [-4.062, 5.923, 8.857], [0.004, 5.947, 8.94], [0.032, 2.116, 8.969], [-5.765, 7.961, 9.598], [0.706, 8.01, 9.834], [-2.345, 7.986, 9.911], [-7.92, 3.985, 10.046], [-4.065, 3.935, 10.11], [-0.325, 3.978, 10.679], [-4.551, 9.537, 11.652], [-6.01, 3.594, 11.516], [2.186, 7.94, 11.54], [-2.347, 4.424, 11.648], [-4.54, 6.144, 12.213], [-3.275, 2.006, 12.45], [-0.436, 6.632, 12.271], [1.26, 4.007, 12.451], [-1.942, 9.512, 12.351], [0.12, 1.486, 12.762], [2.184, 6.41, 14.169], [-1.236, 4.276, 14.252], [-5.571, 3.51, 14.418], [-6.278, 7.159, 15.332], [-2.587, 8.386, 14.98], [-2.912, 1.525, 16.009], [-3.543, 5.332, 16.981], [0.025, 6.432, 17.112], [-7.99, 4.095, 16.978], [-0.954, 3.303, 18.314], [-4.757, 8.893, 18.261], [-1.342, 10.217, 18.308], [-5.942, 5.783, 19.551], [-1.886, 7.166, 20.243], [1.449, 8.347, 19.779]]}}, {"contact_face": "(100)", "contact_strains_percent": [-5.2, -5.2], "area_angstrom2": 64.1, "formula": "Ga15In16Na26P34", "electron_barrier_eV": 0.77, "hole_barrier_eV": 0.96, "interface_energy_J_per_m2": -0.41, "rough_electron_barriers_at_the_semiconductors_upper_and_lower_faces_from_the_field_in_its_middle_eV": [0.57, 0.97], "k_mesh": [4, 4, 1], "largest_force_eV_per_angstrom": 0.076, "relaxation_settled": true, "thickest_mixed_layer_angstrom": 1.7, "contact_atoms": 26, "contact_atoms_over_3.6_angstrom_from_the_semiconductors": 8, "structure_from_the_learned_potential": {"lattice_angstrom": [[8.004, 0.0, 0.0], [0.0, 8.004, 0.0], [2.479, -3.378, 36.06]], "species": ["Na", "Na", "Na", "Na", "Na", "P", "Na", "Na", "P", "P", "Na", "Na", "In", "In", "In", "In", "P", "P", "P", "P", "Ga", "Ga", "Ga", "Ga", "P", "P", "P", "P", "In", "In", "In", "In", "P", "P", "P", "P", "Ga", "Ga", "Ga", "Ga", "P", "P", "P", "P", "In", "In", "In", "In", "P", "P", "P", "P", "Ga", "Ga", "Ga", "Ga", "P", "P", "P", "P", "In", "In", "In", "In", "P", "P", "P", "P", "Ga", "Ga", "Ga", "Na", "Na", "Na", "Na", "P", "P", "P", "Na", "Na", "Na", "Na", "Na", "Na", "Na", "Na", "Na", "Na", "Na", "Na", "Na"], "cartesian_positions_angstrom": [[2.003, 5.132, -14.981], [2.001, 0.655, -13.655], [5.988, 1.87, -13.629], [4.588, 6.231, -13.104], [7.421, 6.226, -13.09], [2.003, 6.109, -12.319], [3.436, 3.573, -12.175], [0.561, 3.563, -12.174], [6.001, 4.056, -11.666], [6.005, 0.039, -11.534], [0.498, 7.931, -10.546], [3.507, 7.928, -10.546], [6.004, 2.109, -9.982], [6.003, 5.949, -9.948], [2.003, 5.229, -9.834], [2.004, 2.422, -9.819], [0.009, 5.997, -8.368], [3.994, 5.996, -8.366], [4.028, 2.017, -8.332], [7.979, 2.018, -8.33], [0.002, 0.004, -7.033], [-0.018, 4.012, -7.008], [4.005, 8.008, -7.032], [4.026, 4.01, -7.007], [6.006, -0.011, -5.722], [6.006, 4.005, -5.698], [2.004, 8.004, -5.725], [2.004, 4.006, -5.723], [6.003, 6.003, -4.164], [6.003, 2.001, -4.164], [2.001, 6.003, -4.164], [2.001, 2.001, -4.164], [8.004, 6.003, -2.616], [0.0, 2.001, -2.616], [4.002, 6.003, -2.616], [4.002, 2.001, -2.616], [0.0, 0.0, -1.308], [0.0, 4.002, -1.308], [4.002, 8.004, -1.308], [4.002, 4.002, -1.308], [6.003, 0.0, 0.0], [6.003, 4.002, 0.0], [2.001, 8.004, 0.0], [2.001, 4.002, 0.0], [6.003, 6.003, 1.549], [6.003, 2.001, 1.549], [2.001, 6.003, 1.549], [2.001, 2.001, 1.549], [8.004, 6.003, 3.098], [0.0, 2.001, 3.098], [4.002, 6.003, 3.098], [4.002, 2.001, 3.098], [0.0, 0.0, 4.406], [0.0, 4.002, 4.406], [4.002, 8.004, 4.406], [4.002, 4.002, 4.406], [6.0, -0.004, 5.728], [5.999, 4.0, 5.704], [2.006, 7.998, 5.732], [2.006, 3.995, 5.71], [5.912, 5.984, 7.251], [5.913, 2.015, 7.248], [2.084, 5.982, 7.257], [2.089, 2.009, 7.259], [7.993, 2.061, 8.773], [7.992, 5.922, 8.776], [4.005, 6.047, 8.913], [4.011, 1.942, 8.916], [7.965, -0.009, 9.821], [4.005, 3.995, 10.12], [7.985, 3.989, 10.328], [2.18, 6.483, 10.876], [2.182, 1.502, 10.878], [5.736, 6.515, 10.992], [5.748, 1.484, 10.993], [1.996, 3.992, 11.681], [5.993, 3.997, 11.7], [8.014, 8.006, 12.11], [-0.0, 5.461, 13.147], [0.014, 2.544, 13.209], [3.966, 3.938, 13.661], [2.311, 8.014, 14.29], [6.155, 8.004, 14.493], [0.489, 1.925, 16.96], [0.515, 5.826, 16.74], [4.42, 1.944, 17.09], [4.435, 5.886, 16.87], [6.6, 4.074, 19.32], [6.584, 7.722, 19.329], [2.309, 4.071, 19.382], [2.342, 7.718, 19.417]]}, "structure_relaxed_in_r2scan": {"lattice_angstrom": [[8.004, 0.0, 0.0], [0.0, 8.004, 0.0], [2.479, -3.429, 35.998]], "species": ["Na", "Na", "Na", "Na", "Na", "P", "Na", "Na", "P", "P", "Na", "Na", "In", "In", "In", "In", "P", "P", "P", "P", "Ga", "Ga", "Ga", "Ga", "P", "P", "P", "P", "In", "In", "In", "In", "P", "P", "P", "P", "Ga", "Ga", "Ga", "Ga", "P", "P", "P", "P", "In", "In", "In", "In", "P", "P", "P", "P", "Ga", "Ga", "Ga", "Ga", "P", "P", "P", "P", "In", "In", "In", "In", "P", "P", "P", "P", "Ga", "Ga", "Ga", "Na", "Na", "Na", "Na", "P", "P", "P", "Na", "Na", "Na", "Na", "Na", "Na", "Na", "Na", "Na", "Na", "Na", "Na", "Na"], "cartesian_positions_angstrom": [[2.013, 5.205, -15.01], [2.001, 0.614, -13.71], [5.979, 1.83, -13.668], [4.585, 6.246, -13.154], [7.426, 6.247, -13.139], [2.004, 6.098, -12.316], [3.447, 3.546, -12.223], [0.553, 3.538, -12.216], [6.002, 4.049, -11.641], [6.004, 0.044, -11.525], [0.503, 7.913, -10.569], [3.501, 7.912, -10.57], [6.004, 2.102, -9.981], [6.004, 5.949, -9.957], [2.001, 5.203, -9.842], [2.003, 2.393, -9.847], [0.01, 5.991, -8.365], [3.994, 5.99, -8.366], [4.032, 2.013, -8.325], [7.976, 2.013, -8.325], [-0.002, -0.001, -7.038], [-0.024, 4.005, -7.011], [4.006, 8.003, -7.038], [4.028, 4.004, -7.012], [6.004, -0.008, -5.717], [6.004, 4.01, -5.685], [2.002, 8.004, -5.721], [2.002, 4.004, -5.719], [6.003, 6.003, -4.164], [6.003, 2.001, -4.164], [2.001, 6.003, -4.164], [2.001, 2.001, -4.164], [8.004, 6.003, -2.616], [0.0, 2.001, -2.616], [4.002, 6.003, -2.616], [4.002, 2.001, -2.616], [0.0, 0.0, -1.308], [0.0, 4.002, -1.308], [4.002, 8.004, -1.308], [4.002, 4.002, -1.308], [6.003, 0.0, 0.0], [6.003, 4.002, 0.0], [2.001, 8.004, 0.0], [2.001, 4.002, 0.0], [6.003, 6.003, 1.549], [6.003, 2.001, 1.549], [2.001, 6.003, 1.549], [2.001, 2.001, 1.549], [8.004, 6.003, 3.098], [0.0, 2.001, 3.098], [4.002, 6.003, 3.098], [4.002, 2.001, 3.098], [0.0, 0.0, 4.406], [0.0, 4.002, 4.406], [4.002, 8.004, 4.406], [4.002, 4.002, 4.406], [6.0, -0.002, 5.727], [5.996, 4.0, 5.706], [2.005, 8.001, 5.731], [2.009, 3.999, 5.712], [5.917, 5.986, 7.267], [5.917, 2.013, 7.266], [2.091, 5.987, 7.274], [2.093, 2.011, 7.276], [8.001, 2.075, 8.766], [8.001, 5.916, 8.765], [4.012, 6.066, 8.921], [4.013, 1.934, 8.924], [7.952, -0.008, 9.828], [4.01, 4.001, 10.123], [7.993, 3.994, 10.323], [2.223, 6.518, 10.949], [2.218, 1.484, 10.947], [5.685, 6.539, 11.076], [5.702, 1.469, 11.072], [2.002, 4.0, 11.656], [6.003, 4.003, 11.673], [8.002, 8.012, 12.099], [0.014, 5.476, 13.202], [0.031, 2.53, 13.274], [3.966, 3.896, 13.698], [2.325, 8.033, 14.371], [6.159, 8.038, 14.517], [0.45, 1.932, 16.936], [0.497, 5.809, 16.735], [4.411, 1.986, 17.047], [4.433, 5.86, 16.85], [6.602, 4.072, 19.336], [6.599, 7.7, 19.324], [2.307, 4.067, 19.376], [2.332, 7.696, 19.383]]}}], "notes_on_the_results": {"notes": ["in cells 1, 2, 3 and 4 the two interfaces together are rich in the semiconductor's anions, as the search could choose among a face's endings and add atoms; a real contact with fewer to draw on could have another barrier", "in all of its cells the two crystals have mixed, so the interface isn't abrupt: the barrier there is that of the mixed layer found, and not of the contact's own crystal and face, and the interface energy includes the heat of that reaction, as far as this thin cell and short search let it go", "the search could add or remove atoms at the chemical potentials given, as if from a reservoir, and the interface energy includes what that gained; had the two crystals been their only source, with pure elements left over or the alloy's proportions shifted, the same cells would give −0.26 J/m², or less if those elements reacted in turn", "in cell 2 the thin contact has sheared, changed its structure or lost its order, as most atoms in its middle have left its crystal's sites, and the interface energy includes what that gained", "along (001) this ordered alloy is a stack of pure planes, and the search tried only three of each face's four endings, so which parent compound's layer meets the contact, and a surplus of up to a plane, may come from that limit or from only a slight preference"]}, "run_times": ["structure search with the learned potential PET-MAD, 8 runs (91 to 143 atoms): 390 to 765 s each on 16 vCPUs (AMD EPYC).", "r²SCAN relaxation in our DFT code, 4 runs (91 to 117 atoms): 63 to 215 s each on 16 vCPUs (AMD EPYC, Intel Xeon).", "r²SCAN single point in our DFT code (114 atoms): 314 s on 16 vCPUs (AMD EPYC).", "r²SCAN single point in our DFT code, 3 runs (91 to 117 atoms): 67 to 145 s each on 16 vCPUs (AMD EPYC)."]}